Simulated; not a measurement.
{"subject": "a clean grain boundary", "material": "Ir (fcc)", "boundary": "Σ51 (551)[1-10] symmetric tilt boundary", "method": "Plane-wave PAW DFT in our DFT code, at 0 K, without vibrations or spin–orbit coupling. The cell is a periodic bicrystal of 42 atoms, with two equivalent boundaries about 12 Å apart. r²SCAN relaxed its atoms (to 0.01 eV/Å, from a shaken start in place of the program's test for saddles) and its third vector, with the other two held at r²SCAN's bulk lattice. The boundary's energy is the bicrystal's excess over the perfect crystal, on the same k-points in the plane. The work of separation is the energy to part one boundary into two faces in the same repeat, so it has no plastic work and no larger reconstruction. The faces are as the cut leaves them, and may keep part of the boundary. r²SCAN relaxed the faces on a coarser mesh, and their energy is on the bicrystal's. The values in PBEsol and RPBE are single points on r²SCAN's structures, scaled evenly to each method's own bulk volume. The bicrystal's mesh has 128 k-points, a Gaussian smearing of 0.15 eV is extrapolated to none, and the smooth cutoff's middle is 570 eV in r²SCAN, 450 eV in PBEsol and 450 eV in RPBE. The search for lower electronic states was on for these energies.", "search": "Potentials only proposed the structures. 2,938 trials, many with annealing, varied the grains' slide and the boundary's number of atoms, in repeats of up to 2 coincidence cells. Most ran on the learned potential NEP89, and the learned potential PET-MAD ranked the best. The first two searches, which were independent, ended on the same energy. r²SCAN relaxed 3 candidates, and this is the lowest that ended soundly, or the simplest within 0.003 J/m² plus 0.7% of it. The cut is the weakest that the potential found among 27 flat and wavy ones, with the two weakest compared in r²SCAN.", "lab_check": "This sort missed its lab check, of clean boundaries in metals. The median of three of our higher-energy boundaries stood for a polycrystal. The energies were measured hot, and ours are at 0 K. Works of separation are unchecked.", "our_tests": "These are of samples from all our crystals. Of 62 boundaries searched again, about three times as long and from other seeds, 4 fell by 3 to 5% in energy and no other by over 1%. In 30, grains 1.7 times as thick changed the energy by 1.3% on average (at most 6.5%), and the excess volume by 0.03 Å (10% of its mean). Relaxing 13 again, with no symmetry and the program's own tolerances and test for saddles, left 12 within 0.5%, while one grain of the other transformed. On six, VASP's r²SCAN was within 3% of our DFT code's in the work of separation, and in the energy within 4%, or 0.003 J/m² for a twin of 0.02.", "geometry": {"relation": "The upper grain is the lower one turned by 180° about the boundary's normal.", "disorientation_deg": 16.1, "lower_grain's_directions": {"x": "[1-10]", "y": "[1 1 -10]"}, "r²SCAN_lattice_constants_A": [3.845, 3.845, 3.845], "in_series": ["symmetric tilt about [1-10], at 163.9° (the tilt angle, which is 0° on (001))"]}, "boundary_energy_J_m2": {"r²SCAN": 1.482, "PBEsol": 1.637, "RPBE": 1.362}, "r²SCAN_form": {"about": "A bond joins atoms within 3.28 Å. An atom is disturbed if its nearest shells, of twelve or more atoms, lie, as a root mean square, over a tenth of the shortest bond from their places in either grain. A hole's radius is the distance from its middle to the nearest nucleus. Counts are for one boundary.", "excess_volume_A3_per_A2": 0.29, "repeat_in_coincidence_cells": 1, "repeat's_area_A2": 26.4, "the_boundary's_plane_is": "a mirror", "disturbed_atoms_per_nm2": 41.7, "net_bonds_missing_per_nm2": 26.5, "bonds_cut_in_separation_per_nm2": 41.7, "shortest_distances_A": {"bicrystal": {"Ir–Ir": 2.4}, "bulk": {"Ir–Ir": 2.72}}, "roomiest_hole's_radius_A": {"bicrystal": 2.08, "bulk": 1.92}}, "r²SCAN_sites": {"about": "The 7 most disturbed of the boundary's unlike sites, and then the bulk's.", "columns": ["element", "height_over_the_boundary_A", "in_each_repeat", "bonds", "shortest_bond_A", "mean_bond_A", "voronoi_volume_A3", "bader_charge_e"], "rows": [["Ir", 0.0, 1, 9, 2.4, 2.67, 15.4, 0.01], ["Ir", 0.0, 1, 8, 2.4, 2.63, 16.1, 0.05], ["Ir", 2.31, 2, 11, 2.68, 2.71, 15.0, -0.03], ["Ir", 1.28, 2, 11, 2.56, 2.7, 14.5, -0.01], ["Ir", 1.8, 2, 11, 2.57, 2.7, 14.5, -0.02], ["Ir", 0.0, 1, 13, 2.72, 2.8, 15.1, -0.05], ["Ir", 3.34, 2, 11, 2.71, 2.72, 15.1, 0.0], ["Ir", "bulk", null, 12, 2.72, 2.72, 14.2, 0.0]]}, "r²SCAN_other_forms": [{"repeat_in_coincidence_cells": 1, "boundary_energy_J_m2": 1.488, "excess_volume_A3_per_A2": 0.31}, {"repeat_in_coincidence_cells": 1, "boundary_energy_J_m2": 1.507, "excess_volume_A3_per_A2": 0.24}], "r²SCAN_structure": {"about": "The relaxed bicrystal, in Cartesian Å. One boundary lies at z = 11.60, and the other at about 0.", "cell": [[2.719, 0.0, 0.0], [1.359, 9.708, 0.0], [0.0, 0.0, 23.193]], "atoms": ["Ir 3.40 6.04 0.00", "Ir 0.68 0.70 0.00", "Ir 0.68 3.10 0.00", "Ir 2.04 8.03 1.28", "Ir 2.04 4.34 1.80", "Ir 2.04 0.45 2.31", "Ir 3.40 6.39 2.89", "Ir 0.68 2.56 3.34", "Ir 2.04 8.48 3.95", "Ir 2.04 4.66 4.45", "Ir 2.04 0.86 4.96", "Ir 3.40 6.77 5.55", "Ir 0.68 2.94 6.05", "Ir 2.04 8.85 6.64", "Ir 2.04 5.05 7.15", "Ir 2.04 1.23 7.65", "Ir 3.40 7.14 8.25", "Ir 0.68 3.31 8.70", "Ir 2.04 9.26 9.29", "Ir 2.04 5.37 9.79", "Ir 2.04 1.68 10.32", "Ir 0.68 3.67 11.60", "Ir 3.40 9.00 11.60", "Ir 3.40 6.61 11.60", "Ir 2.04 1.68 12.88", "Ir 2.04 5.37 13.40", "Ir 2.04 9.26 13.90", "Ir 0.68 3.31 14.49", "Ir 3.40 7.14 14.94", "Ir 2.04 1.23 15.54", "Ir 2.04 5.05 16.04", "Ir 2.04 8.85 16.55", "Ir 0.68 2.94 17.15", "Ir 3.40 6.77 17.64", "Ir 2.04 0.86 18.24", "Ir 2.04 4.66 18.75", "Ir 2.04 8.48 19.25", "Ir 0.68 2.56 19.85", "Ir 3.40 6.39 20.30", "Ir 2.04 0.45 20.89", "Ir 2.04 4.34 21.39", "Ir 2.04 8.03 21.91"]}, "run_times": ["search for the boundary's low forms, on the learned potential NEP89 (in LAMMPS) and the learned potential PET-MAD, 2 runs: 339 to 749 s each on 16 vCPUs (AMD EPYC).", "r²SCAN relaxation of the bulk, in our DFT code (1 atoms): 14 s on 16 vCPUs (AMD EPYC).", "r²SCAN relaxation of one form of the boundary, with single points of it and of the perfect crystal, in our DFT code, 3 runs (42 atoms): 135 to 183 s each on 16 vCPUs (AMD EPYC).", "r²SCAN single points of the bicrystal and the perfect crystal, in our DFT code, 3 runs (42 atoms): 461 to 1,022 s each on 16 vCPUs (AMD EPYC).", "search for the weakest cut, on the learned potential PET-MAD (42 atoms): 50 s on 16 vCPUs (AMD EPYC).", "r²SCAN relaxation and single point of the cleaved cell, in our DFT code, 2 runs (42 atoms): 853 to 967 s each on 16 vCPUs (AMD EPYC).", "PBEsol relaxation of the bulk, in our DFT code (1 atoms): 16 s on 16 vCPUs (AMD EPYC).", "PBEsol single points of the bicrystal and the perfect crystal, in our DFT code (42 atoms): 336 s on 16 vCPUs (AMD EPYC).", "PBEsol single point of the cleaved cell, in our DFT code (42 atoms): 214 s on 16 vCPUs (AMD EPYC).", "RPBE relaxation of the bulk, in our DFT code (1 atoms): 12 s on 16 vCPUs (AMD EPYC).", "RPBE single points of the bicrystal and the perfect crystal, in our DFT code (42 atoms): 350 s on 16 vCPUs (AMD EPYC).", "RPBE single point of the cleaved cell, in our DFT code (42 atoms): 190 s on 16 vCPUs (AMD EPYC)."]}